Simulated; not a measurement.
{"formula": "BaOsTeO6", "space_group": "P312", "property": "refractive index and optical absorption", "method": {"name": "r²SCAN by independent particles, moved to HSE06's gap, without excitons, local fields, phonons or spin–orbit coupling", "program": "dft", "known_error": "In our test on PbTe, whose gap spin–orbit coupling nearly closes, this method falsely made it a solar cell of 28% efficiency."}, "notes": ["Spin–orbit coupling, which is left out, may change the gap and this spectrum.", "The onsets share the error of HSE06's gap. In our one test on a magnet of a 4d or 5d metal HSE06's gap was about 2 eV wider than the measured one, and in 44 magnetic insulators of 3d metals it missed by 0.7 eV on average.", "The remaining notes are on the crystal's structure and ground state.", "With spin–orbit coupling a gap in r²SCAN is usually too narrow, so it needn't be nearer the real one than the gap without.", "The magnetic orders were compared without spin–orbit coupling, which is strong on Os, and can change which is lowest.", "r²SCAN can choose the wrong magnetic order, or give one to a crystal that really has none."], "caution": "Some of these results are doubtful; see the notes after them.", "values": {"refractive_index_at_long_wavelengths": 2.51, "electronic_permittivity": 6.3, "refractive_index_at_589_nm": 1.9, "refractive_index_at_589_nm_by_polarisation": {"across c": 1.97, "along c": 1.99}, "birefringence_at_long_wavelengths": 0.829, "birefringence_at_589_nm": 0.018, "abbe_number": null, "onset_of_direct_absorption_at_1_per_μm_eV": 1.32, "onset_above_band_gap_eV": 0.0, "onset_of_direct_absorption_at_10_per_μm_eV": 1.32, "direct_absorption_at_589_nm_per_μm": 18, "efficiency_of_an_ideal_solar_cell_0.5_μm_thick_by_direct_absorption_percent": 33.2}, "structure": {"cell": {"a": 5.32, "c": 5.744}, "sites": [["Ba", "1a", 0, 0, 0], ["Os", "1d", "1/3", "2/3", 0.5], ["Te", "1f", "2/3", "1/3", 0.5], ["O", "6l", -0.0028, 0.383, 0.6913]], "relaxed_in": "r²SCAN", "starting_structure": "a calculated one from the Alexandria database"}, "ground_state": {"method": "r²SCAN", "program": "dft", "energy_above_hull_meV_per_atom": 38, "magnetic_order": "antiferromagnetic"}, "notes_on_the_results": {"notes": ["Spin–orbit coupling takes much of r²SCAN's gap, so this spectrum, which lacks it, may be far from the real one.", "Every transition is moved up by 1.07 eV, which makes the least direct gap 1.32 eV, as in HSE06. That is also its band gap.", "The transition across r²SCAN's least direct gap is weak: its Kane energy 2|p|²/m is 0.32 eV, as a mean over polarisations (0.48 across c and 0.00 along c). No transition at that point up to 3.0 eV higher has a mean Kane energy of 1 eV. But absorption is strong just above that gap, so the transition across the least direct gap doesn't describe the edge.", "Some polarisation reaches 1 per μm at 1.32 eV, and at 2.28 eV all of them do, a spread of 0.95 eV. By axis, it is first reached at 1.32 eV across c and 2.28 eV along c.", "Up to 8 eV, the mean ε₂, smoothed by 0.1 eV, has peaks of 7.7 at 1.4 eV, 3.4 at 3.7 eV and 2.5 at 5.4 eV.", "Light of 589 nm lies above the direct gap, so the index there is the real part of a complex one, which we haven't tested and which can change fast with the wavelength. The mean index doesn't rise from 656 nm to 486, where it is 1.84 and 1.59, so it has no Abbe number.", "Sunlight (AM1.5G) offers 35.4 mA/cm² above the band gap of 1.32 eV, of which a film 500 nm thick on a mirror, with no reflection at its front, absorbs 35.1. With only the radiative loss of a perfect absorber with that gap, a film's efficiency would be 33.2%. That is as uncertain as the absorption near the edge.", "The shift exceeds the gap that it corrects, so the strength of the absorption near the edge is uncertain. Where that absorption is strong, the index is uncertain too, even at long wavelengths. In a magnet one shift for all transitions is crude, and those within an ion's own shell, which colour many such crystals, are missing. If p, d or f levels of Os and Te form a band edge, spin–orbit coupling mixes them, which can brighten a weak or forbidden transition, though not one that parity forbids, and can shrink the spread between polarisations.", "HSE06 can hold up moments and open a false gap in a compound of a 4d or 5d metal that is really a metal, as many ruthenates and molybdates are.", "The remaining notes are on the crystal's structure and ground state.", "Without a U, the gap in r²SCAN of a compound with moments on an open d shell can be several times too narrow.", "By the formula's charges, its Os has four 5d electrons, and in an octahedron spin–orbit coupling usually leaves such an ion with no moment (J = 0). So the real crystal may well have no moments on Os, and no order of them. In our tests K₂OsBr₆ and Ba₂YIrO₆ kept their moments even with the coupling, though both are really non-magnetic (Warzanowski et al., doi:10.1103/PhysRevB.108.125120, 2023; and Hammerath et al., arXiv:1707.06027, 2017)."]}, "run_times": {"this_property": ["HSE06 single point with band energies (18 atoms, 32 k-points, bands at 2 k-points, spin-polarised): 1.8 min on 16 vCPUs (Intel Xeon).", "r²SCAN single point with independent-particle optics (18 atoms, 196 k-points, 157 bands, k·p interpolation between the k-points, spin-polarised): 68 s on 16 vCPUs (Intel Xeon).", "r²SCAN single point with independent-particle optics (18 atoms, 196 k-points, 1 k-point for the optics, 42 empty bands, spin-polarised): 13 s on 16 vCPUs (AMD EPYC).", "Together these used 50 vCPU-minutes."]}}